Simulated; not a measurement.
{"formula": "CaPt(BO3)2", "space_group": "R-3", "property": "lattice thermal conductivity", "of": {"temperature_K": 600}, "method": {"name": "the phonons' Boltzmann equation with three-phonon, four-phonon and isotope scattering, and wave-like tunnelling between branches, on forces from r²SCAN", "program": "The DFT code, phono3py 4.13 and FourPhonon 1.3, with our own scripts for the force constants", "known_error": "In our test of r²SCAN near 300 K on 44 crystals that are bonded in three dimensions, it lay typically 13% above single crystals' measured values and 50% above polycrystals', and one in ten was off by a factor of 2."}, "notes": ["The crystal is taken as perfectly ordered, and any mixing of its elements on one kind of site, as in a solid solution, would usually lower the conductivity, and greatly if their masses differ widely.", "The conductivity is a mean over directions, for the perfect lattice as it is at 0 K, whether or not that survives to this temperature.", "The force constants were fitted to the forces in 142 randomly displaced supercells, with Born charges found by perturbation theory with r²SCAN.", "The strongest bonds set the cubic forces' share, which says little of a loosely held atom.", "The carriers' medians are weighted by the heat that each mode carries, and that of the free path needn't be the product of the other two. These medians follow whichever modes still carry the heat, so more scattering can raise them.", "The carriers' speed along a direction is only its part that way, and the figures that name no direction are of the mean.", "Branches are counted from the lowest at each wavevector.", "The phonons' mesh has 1,089 wavevectors, and a listed mode's share of the heat is that of all its equivalent wavevectors together. The modes nearest Γ also stand for the longer waves that the mesh misses, so their shares, and those of the lowest frequencies, depend on the mesh.", "Tunnelling between branches is in the conductivity, and is left out of the shares of the heat and of the medians.", "Wavevectors q are in the reciprocal axes of the conventional cell.", "The values leave out spin–orbit coupling.", "The remaining notes are on the crystal's structure and ground state.", "In our tests on compounds of Rh, Ir, Pd, Pt or Au with oxygen or a halogen, the gap in r²SCAN was typically 30 to 50% narrower than HSE06's, which may itself be too wide."], "structure": {"cell": {"a": 4.793, "c": 16.033}, "sites": [["Ca", "3a", 0, 0, 0], ["Pt", "3b", 0, 0, 0.5], ["B", "6c", 0, 0, 0.2349], ["O", "18f", 0.0266, 0.2989, 0.2397]], "relaxed_in": "r²SCAN", "starting_structure": "a calculated one, made by putting other elements into a structure from the Materials Project or the Crystallography Open Database and relaxing it with the learned potential PET-OMat"}, "values": {"conductivity_W_per_m_K": 7.0, "conductivity_by_axis_W_per_m_K": {"a": 8.7, "b": 8.7, "c": 3.6}, "isotopically_pure_conductivity_W_per_m_K": 7.1, "conductivity_in_100_nm_grains_W_per_m_K": 5.2, "conductivity_by_axis_within_one_100_nm_grain_W_per_m_K": {"a": 6.5, "b": 6.5, "c": 2.5}, "frequency_below_which_heat_is_carried_in_100_nm_grains_cm-1": {"50%": 97, "90%": 210}, "percent_of_heat_by_the_lowest_three_branches_in_100_nm_grains": 83, "lattice_thermal_diffusivity_mm2_per_s": 2.1, "isochoric_heat_capacity_MJ_per_m3_K": 3.28, "heat_carriers": {"median_free_path_nm": 26, "median_speed_km_per_s": 3.3, "median_lifetime_ps": 7.1, "percent_of_heat_capacity_that_carries_half_the_heat": 1.2}, "heat_carriers_along_the_best_direction": {"median_speed_km_per_s": 2.7, "median_lifetime_ps": 6.8, "percent_of_heat_capacity_that_carries_half_the_heat": 0.8}, "heat_carriers_along_the_worst_direction": {"median_speed_km_per_s": 2.2, "median_lifetime_ps": 10, "percent_of_heat_capacity_that_carries_half_the_heat": 0.33}, "frequency_below_which_heat_is_carried_cm-1": {"50%": 85, "90%": 182}, "percent_of_heat_by_frequency_cm-1": {"0 to 50": 19, "50 to 100": 44, "100 to 150": 23, "150 to 200": 6, "200 to 250": 3, "250 to 300": 2, "over 300": 3}, "percent_of_heat_by_branch": {"1": 20, "2": 33, "3": 34, "4": 2, "5": 2, "6": 2, "7 to 30": 7}, "modes_that_carry_the_most_heat": [{"branch": 3, "at": "q = (1/11, 0, 0)", "equivalent_wavevectors": 6, "frequency_cm-1": 52, "speed_km_per_s": 7.0, "lifetime_ps": 18, "percent_of_heat": 5.1}, {"branch": 2, "at": "q = (1/11, 0, 0)", "equivalent_wavevectors": 6, "frequency_cm-1": 30, "speed_km_per_s": 4.3, "lifetime_ps": 34, "percent_of_heat": 3.8}, {"branch": 2, "at": "q = (1/11, 0, 1/3)", "equivalent_wavevectors": 6, "frequency_cm-1": 31, "speed_km_per_s": 3.2, "lifetime_ps": 49, "percent_of_heat": 2.5}, {"branch": 3, "at": "q = (0, 0, 1/3)", "equivalent_wavevectors": 2, "frequency_cm-1": 35, "speed_km_per_s": 5.0, "lifetime_ps": 40, "percent_of_heat": 2.1}, {"branch": 1, "at": "q = (0, 1/11, 1/3)", "equivalent_wavevectors": 6, "frequency_cm-1": 33, "speed_km_per_s": 3.4, "lifetime_ps": 32, "percent_of_heat": 1.9}, {"branch": 1, "at": "q = (1/11, 0, 1/3)", "equivalent_wavevectors": 6, "frequency_cm-1": 28, "speed_km_per_s": 3.1, "lifetime_ps": 38, "percent_of_heat": 1.9}, {"branch": 3, "at": "q = (1/11, 1/11, 0)", "equivalent_wavevectors": 6, "frequency_cm-1": 88, "speed_km_per_s": 6.4, "lifetime_ps": 9.5, "percent_of_heat": 1.7}, {"branch": 3, "at": "q = (0, 1/11, 1/3)", "equivalent_wavevectors": 6, "frequency_cm-1": 58, "speed_km_per_s": 5.8, "lifetime_ps": 9.8, "percent_of_heat": 1.7}], "heat_capacity_weighted_anharmonic_linewidth_percent_of_frequency": 2.2, "cubic_forces_at_classical_thermal_displacements_percent_of_harmonic": 19, "four_phonon_percent_of_heat_carrying_phonons_scattering": 9, "tunnelling_percent_of_conductivity": 5}, "ground_state": {"method": "r²SCAN", "program": "dft", "energy_above_hull_meV_per_atom": 10, "magnetic_order": "none"}, "notes_on_the_results": {"notes": ["The conductivity would be 11% higher without four-phonon scattering, and 1% lower in the relaxation-time approximation.", "Our own correction for the longest sound waves, which phono3py's mesh samples poorly, gives 10% of the conductivity.", "The grains' walls are taken to scatter every phonon. The conductivity in grains includes 0.37 W/(m K) of tunnelling, which was calculated again with the walls' scattering added to the modes' widths. The values by axis within one grain include tunnelling.", "Tunnelling isn't calculated again for the mean values without four-phonon scattering and with one isotope of each element, but is held at 0.37 W/(m K).", "By the fitted force constants, the lowest optical mode at Γ is 180 cm⁻¹, with 66% of its kinetic energy on Ca and 27% on O; and the lowest mode of the waves that double the cell, at q = (0, 0, 3/2), is 72 cm⁻¹, moving the atoms mostly perpendicular to c, with 65% of its kinetic energy on Pt and 29% on O. A mode can be low because its atoms are heavy, so these shares needn't show which atom is held most loosely.", "A separate calculation of its harmonic spectrum, by frozen waves, found no imaginary mode at its own wavevectors."]}, "run_times": {"this_property": ["Drawing of randomly displaced supercells: 2 s on 4 vCPUs (AMD EPYC).", "r²SCAN single point, 140 runs: from 7 s (30 atoms, 6 k-points) to 22 s (50 atoms, 2×2×2 k-mesh) on 4 vCPUs (AMD EPYC), summing to 31 min.", "r²SCAN single point, 6 runs (50 atoms, 12 k-points): 6 to 8 s each on 16 vCPUs (AMD EPYC), summing to 44 s.", "r²SCAN DFPT permittivity and Born charges with their ground state (10 atoms, 196 k-points, further k-points of its own for the field's response): 7 s on 16 vCPUs (AMD EPYC).", "phono3py and FourPhonon, phonon Boltzmann transport with three-phonon scattering and randomly sampled four-phonon processes, after a fit of force constants to given forces (10 atoms, 1,089 three-phonon q-points): 3.2 min on 16 vCPUs (AMD EPYC).", "Together these used 3.2 vCPU-hours."]}}